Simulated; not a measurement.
{"formula": "Ni3Rh3Ir2", "space_group": "C2/m", "property": "magnetic moments under pressure", "method": {"name": "r²SCAN, from cells of slightly less and more volume with the shape and atoms relaxed, at 0 K", "program": "dft", "known_error": "In our tests of r²SCAN on three strongly magnetic metals, the net moment's fall with pressure was within 12% of the measured one in two of them, but three times too small in YFe₂, and in 29 crystals whose d ln m/d ln V was 1 or more, another meta-GGA found no magnetic order in half, and typically differed by a factor of two in the rest."}, "notes": ["The values leave out spin–orbit coupling.", "The remaining notes are on the crystal's structure and ground state.", "r²SCAN can give a metal moments that are too large, or that the real one lacks, and can choose the wrong order."], "structure": {"cell": {"a": 5.245, "b": 10.442, "c": 4.558, "beta": 124.64}, "sites": [["Ni", "2a", 0, 0, 0], ["Ni", "4h", 0, 0.3787, 0.5], ["Rh", "2b", 0, 0.5, 0], ["Rh", "4h", 0, 0.1268, 0.5], ["Ir", "4g", 0, 0.2462, 0]], "relaxed_in": "r²SCAN", "starting_structure": "a calculated one from the Alexandria database"}, "values": {"log_moment_slope_with_log_volume": 3.74, "hydrostatic_bulk_modulus_GPa": 264}, "ground_state": {"method": "r²SCAN", "program": "dft", "energy_above_hull_meV_per_atom": 51, "magnetic_order": "ferromagnetic"}, "notes_on_the_results": {"notes": ["With 2% less and more volume (steps of 0.02 in ln V), and the shape and atoms relaxed, in the same magnetic order, the pressure changes by +5.57 and −5.00 GPa, which is a bulk modulus of 264 GPa. Each 1% of volume changes a by 0.32%, b by 0.34% and c by 0.33%, and the angles too.", "The integral of the spin density's size, which is 0.52 μB per atom, changes by −7.20% when squeezed and by +7.77% when stretched, so d ln m/d ln V is 3.74. The net moment changes by −0.256 and +0.278 μB per formula unit."]}, "run_times": {"this_property": ["r²SCAN relaxation in a fixed cell, 9 runs (8 atoms, 960 k-points, spin-polarised): from 44 s (2 steps) to 2.5 min (4 steps) on 16 vCPUs (Intel Xeon), summing to 10 min."]}}